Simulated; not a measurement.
{"formula": "Y3Ga4", "space_group": "Cmcm", "property": "Bader charges", "method": {"name": "r²SCAN, with Bader's analysis of the density", "program": "our DFT code", "known_error": "In our tests on over 100 crystals, our DFT code's and VASP's mean charges of an element differed by 0.01 e in the median, and by about 0.3 e at most, in perchlorates, where our DFT code's match a calculation with all the electrons."}, "notes": ["Sites are numbered by element in the order of the structure's list, and are given only where an element's atoms differ by 0.05 e or more.", "A Bader charge is not an oxidation state: in a salt it's usually smaller, and in an alloy it also counts how the atoms share the space.", "Our own script averages the atoms' charges, and gives any maximum of the density on a bond between two like atoms of a non-metal or metalloid to those atoms.", "Electrons between the atoms, as in an electride, count as an atom's unless the density has a maximum there."], "values": {"mean_charges_e": {"Y": 1.54, "Ga": -1.16}, "charges_of_unlike_sites_e": {"Ga1": -0.73, "Ga2": -1.47, "Ga3": -1.21}, "mean_basin_volumes_Å3": {"Y": 17.6, "Ga": 25.7}}, "structure": {"cell": {"a": 4.14, "b": 10.805, "c": 13.89}, "sites": [["Y", "4c", 0, 0.0012, 0.25], ["Y", "8f", 0, 0.2946, 0.1013], ["Ga", "4a", 0, 0, 0], ["Ga", "4c", 0, 0.7237, 0.25], ["Ga", "8f", 0, 0.4179, 0.6009]], "relaxed_in": "r²SCAN", "starting_structure": "a calculated one from the Alexandria database"}, "ground_state": {"method": "r²SCAN", "program": "our DFT code", "energy_above_hull_meV_per_atom": 77, "magnetic_order": "none"}, "notes_on_the_results": {"notes": ["The remaining notes are on the crystal's structure and ground state.", "Another structure of this formula, one from our own calculations in space group Immm, lies 75 meV per atom below the crystal."]}, "run_times": {"this_property": ["Our DFT code, r²SCAN single point with Bader charges (14 atoms, 288 k-points): 16 s on 16 vCPUs (AMD EPYC)."]}}